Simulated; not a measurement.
{"formula": "ZnFeSi4O10", "space_group": "P4/ncc", "property": "effective masses", "method": {"name": "r²SCAN+U without spin–orbit coupling or phonons, as the bare bands' conductivity masses, averaged over each edge's carriers at 300 K", "program": "The DFT code and BoltzTraP2 26.3.1"}, "notes": ["A carrier's mass is the harmonic mean over directions.", "The distance to the next band is the least at one k-point, among the states within 0.1 eV of the edge.", "The moments are held in their order, which a real crystal may have lost at 300 K. Another order, even of nearly the same energy, can halve or double a heavy mass.", "Values are capped at 50 mₑ. A heavier mass is only rough, and the interpolation's noise can make it far too light.", "These masses can depend strongly on the U, and with the same U two codes differed by a quarter in one of our tests. Real carriers in such a crystal may hop as small polarons, which are left out.", "The remaining notes are on the crystal's structure and ground state.", "In our tests on oxides, the gap in r²SCAN with a U missed measured ones by 0.5 eV on average, and was about as often too wide as too narrow.", "r²SCAN+U can choose the wrong magnetic order, or give one to a crystal that really has none."], "caution": "Some of these results are doubtful; see the notes after them.", "structure": {"origin_choice": 2, "cell": {"a": 7.228, "c": 14.781}, "sites": [["Zn", "4b", 0.75, 0.25, 0], ["Fe", "4c", 0.25, 0.25, 0.0658], ["Si", "16g", 0.0135, 0.5941, 0.145], ["O", "8f", 0.5649, 0.4351, 0.25], ["O", "16g", 0.0024, 0.1862, 0.8737], ["O", "16g", 0.0213, 0.6666, 0.4255]], "relaxed_in": "r²SCAN+U (U = 2.5 eV on Fe)", "starting_structure": "a calculated one from the Materials Project"}, "values": {"electron_mass_mₑ": 0.86, "electron_masses_by_direction_mₑ": {"in the ab plane": 0.84, "along c": 0.9}, "electron_density_of_states_mass_mₑ": 0.7, "effective_density_of_conduction_states_at_300_K_per_cm3": 1.5e+19, "conduction_bottom_at": "Γ", "distance_to_the_next_conduction_band_of_its_spin_eV": 0.04, "hole_mass_mₑ": "over 50", "hole_masses_by_direction_mₑ": {"in the ab plane": "over 50", "along c": "over 50"}, "hole_density_of_states_mass_mₑ": 29, "effective_density_of_valence_states_at_300_K_per_cm3": 4e+21, "valence_top_at": "M", "distance_to_the_next_valence_band_of_its_spin_eV": 0.0}, "ground_state": {"method": "r²SCAN+U", "program": "dft", "energy_above_hull_meV_per_atom": 60, "magnetic_order": "antiferromagnetic", "kind_of_order_is_decided_in_this_method": false}, "notes_on_the_results": {"notes": ["The valence band comes within 0.02 eV of its top at Γ too.", "Holes, whose edge lies at M: 810 mₑ in the ab plane and 2200 along c, with a harmonic mean of 1000. Their band comes within 0.02 eV of that edge at Γ, where the gap counts as direct. Their density-of-states mass, with all bands and valleys, is 29.3 mₑ. Two bands of one spin meet at the edge, to within 5 meV.", "The remaining notes are on the crystal's structure and ground state.", "The magnetic order is undecided, since the lowest states are too close to rank with confidence.", "The gap depends on the order: in r²SCAN+U and on the same k-points, another state, with a net moment of 2.0 μB per formula unit, has a gap that is 0.09 eV narrower."], "on_the_method": {"known_error": "We have no test on magnets or on bands as narrow as its holes', whose masses depend strongly on the functional and the U, and whose real carriers often hop as small polarons."}}, "run_times": {"this_property": ["r²SCAN+U single point with band energies, 8 runs (64 atoms, 75 k-points, spin-polarised): from 93 s (bands at 15 k-points) to 16 min (bands at 160 k-points) on 16 vCPUs (Intel Xeon), summing to 56 min.", "BoltzTraP2, band interpolation and Boltzmann transport (64 atoms, 16 bands, 181 irreducible k-points): 6 s on 4 vCPUs (AMD EPYC).", "Together these used 15 vCPU-hours."]}}